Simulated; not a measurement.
{"formula": "V2RhPd8", "space_group": "C2/m", "property": "electric field gradients and quadrupole couplings", "method": {"name": "r²SCAN", "program": "our DFT code", "known_error": "In our tests on 74 crystals, none a known magnet or with a U, 83 quadrupole couplings lay typically 10% from the measured ones, but small ones can be far off, and in four salts with nearly degenerate d orbitals Fe's Mössbauer splittings were mostly 1.6 to 3 times too large."}, "notes": ["The gradients are for atoms at rest. Vzz is the tensor's principal value of largest size. A coupling is the size of eQVzz/h, for the isotope's tabulated quadrupole moment Q (Stone, IAEA, INDC(NDS)-0833, 2021). A site's number counts its element's sites in the structure's order.", "The gradients are those of the magnetic state, whose order, uneven filling of the orbitals or slight distortion can give a site a gradient or an asymmetry that the structure's symmetry forbids. Where it makes a site's atoms differ, the largest is given. An NQR line leaves out the hyperfine field of that order, which would split it.", "The remaining notes are on the crystal's structure and ground state.", "r²SCAN can give a metal moments that are too large, or that the real one lacks, and can choose the wrong order."], "caution": "Some of these results are doubtful; see the notes after them.", "values": {"sites": {"V": {"Vzz_1e21_V_per_m2": -1.07, "asymmetry": 0.41, "Vzz_axis": "at 45° to its shortest bond (to Pd)", "isotope": "51V", "quadrupole_coupling_size_MHz": 1.34, "highest_NQR_line_MHz": 0.282}, "Rh": {"Vzz_1e21_V_per_m2": 2.38, "asymmetry": 0.53}, "Pd1": {"Vzz_1e21_V_per_m2": 4.54, "asymmetry": 0.52, "isotope": "105Pd", "quadrupole_coupling_size_MHz": 72.5, "highest_NQR_line_MHz": 20.8}, "Pd2": {"Vzz_1e21_V_per_m2": 3.03, "asymmetry": 0.51, "isotope": "105Pd", "quadrupole_coupling_size_MHz": 48.3, "highest_NQR_line_MHz": 13.9}, "Pd3": {"Vzz_1e21_V_per_m2": 5.14, "asymmetry": 0.69, "isotope": "105Pd", "quadrupole_coupling_size_MHz": 82.0, "highest_NQR_line_MHz": 22.8}, "Pd4": {"Vzz_1e21_V_per_m2": 4.47, "asymmetry": 0.29, "isotope": "105Pd", "quadrupole_coupling_size_MHz": 71.3, "highest_NQR_line_MHz": 21.0}}}, "structure": {"cell": {"a": 13.866, "b": 3.903, "c": 6.168, "beta": 106.42}, "sites": [["V", "4i", 0.2759, 0, 0.3558], ["Rh", "2a", 0, 0, 0], ["Pd", "4i", 0.0977, 0, 0.4555], ["Pd", "4i", 0.1812, 0, 0.9134], ["Pd", "4i", 0.357, 0, 0.8008], ["Pd", "4i", 0.4531, 0, 0.2699]], "relaxed_in": "r²SCAN", "starting_structure": "a calculated one from the Alexandria database"}, "ground_state": {"method": "r²SCAN", "program": "our DFT code", "energy_above_hull_meV_per_atom": 81, "magnetic_order": "ferrimagnetic"}, "notes_on_the_results": {"notes": ["By Löwdin's projections, V's d orbitals hold 3.69 electrons, and dxy + dx²−y² − (dxz + dyz)/2 − dz² is −0.03, with z along the axis of Vzz. These counts move charge from anions to cations, so they compare only between sites with like neighbours, and to about 0.03 electron. A positive imbalance makes Vzz more positive, but uneven p orbitals, which aren't counted, often outweigh it.", "The gradient at Pd1, Pd2, Pd3 and Pd4 is what is left of large parts that cancel. In our repeats of gradients over 0.3 × 10²¹ V/m² that passed our other checks, our DFT code's and VASP's sizes differed by over a quarter at 3 of 36 sites of Pd and 12 of 55 of Pt.", "At Rh, Pd1, Pd2, Pd3 and Pd4, a coarser mesh of k-points may change the gradient by up to a quarter, or by 0.04 × 10²¹ V/m² where it is small."]}, "run_times": {"this_property": ["Our DFT code, r²SCAN single point with electric field gradients, 2 runs (11 atoms, spin-polarised): 2.0 min (600 k-points) and 5.0 min (1,280 k-points) on 16 vCPUs (Intel Xeon).", "Our DFT code, r²SCAN single point (11 atoms, 600 k-points, spin-polarised): 2.6 min on 16 vCPUs (Intel Xeon).", "Together these used 2.6 vCPU-hours."]}}